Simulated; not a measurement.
{"formula": "BN", "space_group": "P6_3/mmc", "property": "barrier to an ion's migration", "of": {"ion": "B", "charge": 3, "mechanism": "vacancy", "path": "the easiest"}, "method": {"name": "a search for hops in the learned potential PET-MAD, which gave no path to be calculated in r²SCAN+rVV10", "program": "UPET 0.3.1 and ASE 3.30", "known_error": "Ions with a charge of over 2, whose supercells err more, weren't tested against measurements, but plain r²SCAN missed 15 measured barriers of other vacancies by 0.12 eV on average."}, "notes": ["Within one search, any second potential only recalculates the energies, with no atom moved, and its figures aren't given here.", "The remaining notes are on the crystal's structure and ground state.", "The gap in r²SCAN+rVV10 is typically 20 to 30% too narrow, by our tests."], "values": {"barrier_eV": null}, "structure": {"cell": {"a": 2.499, "c": 7.006}, "sites": [["B", "2c", "1/3", "2/3", 0.25], ["N", "2b", 0, 0, 0.25]], "relaxed_in": "r²SCAN+rVV10", "starting_structure": "a calculated one from the Materials Project"}, "ground_state": {"method": "r²SCAN+rVV10", "program": "dft", "energy_above_hull_meV_per_atom": 14, "magnetic_order": "none"}, "notes_on_the_results": {"notes": ["No barrier is given, since the perfect crystal is unstable in the learned potential PET-MAD: relaxed from small random shifts, its atoms end up to 0.7 Å from their sites, and its energy falls by 6 meV per atom, which is too far for the search to follow hops between those sites. That rests on structures that the potential relaxed and DFT didn't.", "The remaining notes are on the crystal's structure and ground state.", "The crystal lies 14 meV per atom above another structure of this formula, a measured one (COD 9008997) in space group P6_3/mmc too but with its atoms arranged differently."]}, "run_times": {"this_property": ["The learned potential PET-MAD, relaxations and nudged elastic bands for a vacancy's hops, unfinished (47 atoms): 28 s on 16 vCPUs (AMD EPYC)."]}}